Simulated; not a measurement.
{"material": "amorphous Ho₂O₃ on monolayer WSe₂", "family": "amorphous insulators on monolayer channels", "design": {"channel": "WSe2", "host": "Ho", "guest": null, "share": 0.4, "nitrogen": 0}, "what": "one periodic stack of amorphous Ho₂O₃ and monolayer WSe₂, with two interfaces", "formula": "Ho46W12H8O73Se24", "method": "A stack is periodic, with one perfect trigonal prismatic sheet of 12 formula units between the two faces of a film of the insulator. The film was melted and quenched alone by the learned potential PET-MAD, with every mass set to 25 u, and four hydrogens on each face, which extra anions balance (two H₂O in an oxide). Restraints kept it within 21 Å, the anions apart, and each hydrogen on an anion near its face. That potential, with D3's dispersion, laid the sheet on the film and set the stack's height. Then r²SCAN+rVV10 relaxed its atoms for up to about eight steps at Γ, and r²SCAN at one other k-point lined up the sheet and the film's middle by the potentials at their atoms. The insulator's edges are medians over 6 cells of the glass alone, which PET-MAD quenched and r²SCAN relaxed. They are from PBE0 with 1/ε∞ of exact exchange, in one snapshot of PET-MAD's zero-point and 300 K vibrations. The sheet is cut from the 2H crystal, as r²SCAN+rVV10 relaxes that. Its edges are the free sheet's in HSE06, each moved as spin–orbit coupling moves r²SCAN's. The code is our DFT code, but for the crystal, the spin–orbit shifts and the glass's ε∞, which are VASP's.", "check_against_measurements": {"summary": "This method failed its check, against 20 barriers for holes by photoemission on MoS₂ and WS₂ of one or more layers. A change of insulator was 1.31 eV off (root mean square), where 0.5 was allowed and predicting no change gives 1.28. The values were 1.0 eV off, and the worst, one each of TiO₂ and ZnO, 2.5 eV. Three changes of channel on silica were 0.95 eV off, against 0.57. Six conduction edges by internal photoemission were from 0.4 eV too low to 1.4 eV too high. These figures are from before hydrogen was tethered to the anions in the melt. The channel's gap, which the barrier for electrons subtracts, is unchecked, as are the density, the permittivity and the bonds.", "properties": {}}, "known_limit": "Where our DFT code holds a lanthanide's 4f shell in the core, it uses pslibrary's PAW files with an added f projector. That projector was set by agreement with VASP, so a repeat in VASP isn't wholly independent.", "caveats": ["The barriers rest on the dipoles of the film's faces, which the potential and the assumed amount of hydrogen set, and the standard errors leave that out. The potential feels no long-range field, and nothing keeps a film unpolarised. So a stack's barriers are for the film's middle, between faces whose own can differ by 2 eV. An insulator that is grown on a sheet may meet it quite differently, and its screening of the sheet's gap isn't included.", "A stack has a gap if r²SCAN gives it over 0.3 eV at its one k-point. The others are averaged in, and the mean is unsound if they are the majority.", "The learned potential treated Ho as Y. DFT has Ho with its 4f shell in the core, so the edges leave out any 4f levels.", "By our own rule, a cell is partly crystallised if its cations' strongest Bragg peak is over half a perfect crystal's. Glassy ones have 0.15 to 0.4 of it, and some lie between.", "The hybrid's gaps of these glasses can miss those of real films by about 2 eV either way. Silica's is 9.9 eV against a measured 8.9 (Afanas'ev and Stesmans, 2000).", "The quick quench leaves defects in some films, such as molecules of water, or silicon with under four anions."], "this_stack": {"electron_barrier_ev": 2.529, "hole_barrier_ev": 0.952, "r2scan_gap_at_one_k_point_ev": 1.622}, "mean_of_all_stacks": {"electron_barrier_ev": 2.471, "hole_barrier_ev": 1.01, "percent_with_a_gap": 100.0}, "partly_crystallised": false, "strongest_bragg_peak_of_the_cations": 0.314, "closest_pair_across_without_hydrogen": {"atoms": "Se–O", "angstrom": 3.09}, "hydrogens_on_no_anion": 0, "oxygens_with_two_or_more_hydrogens": 0, "quench_ps": 15.3, "structure_from_learned_potential": {"lattice_angstrom": [[11.424, 0.0, 0.0], [-5.712, 9.894, 0.0], [0.0, 0.0, 24.979]], "sites_fractional": [["W", 0.1853, 0.6387, 0.0646], ["Se", 0.8518, 0.3056, 0.9985], ["Se", 0.8499, 0.3065, 0.1321], ["W", 0.3512, 0.9724, 0.0663], ["Se", 0.0171, 0.6396, 0.9983], ["Se", 0.0189, 0.6379, 0.1299], ["W", 0.1843, 0.1381, 0.0677], ["Se", 0.8512, 0.806, 0.9991], ["Se", 0.8509, 0.8061, 0.1331], ["W", 0.3499, 0.4722, 0.0665], ["Se", 0.0179, 0.1383, 0.002], ["Se", 0.0161, 0.1394, 0.1331], ["W", 0.5174, 0.8058, 0.0658], ["Se", 0.1845, 0.4714, 0.9986], ["Se", 0.1841, 0.4738, 0.1325], ["W", 0.5172, 0.3059, 0.0658], ["Se", 0.1848, 0.972, 0.0009], ["Se", 0.1837, 0.9705, 0.1338], ["W", 0.6858, 0.6405, 0.0662], ["Se", 0.3478, 0.3038, 0.0007], ["Se", 0.3519, 0.3066, 0.1335], ["W", 0.8498, 0.971, 0.0664], ["Se", 0.5184, 0.6377, 0.0006], ["Se", 0.5178, 0.6398, 0.1327], ["W", 0.6842, 0.14, 0.0653], ["Se", 0.3517, 0.8075, 0.999], ["Se", 0.3506, 0.8048, 0.1319], ["W", 0.8506, 0.4718, 0.0647], ["Se", 0.5169, 0.1396, 0.9989], ["Se", 0.5176, 0.1392, 0.1318], ["W", 0.0167, 0.8058, 0.066], ["Se", 0.6839, 0.473, 0.9992], ["Se", 0.6852, 0.4733, 0.1316], ["W", 0.0176, 0.3072, 0.0662], ["Se", 0.6844, 0.9726, 0.9994], ["Se", 0.6833, 0.973, 0.1323], ["Ho", 0.4268, 0.6655, 0.7023], ["O", 0.8938, 0.172, 0.7585], ["O", 0.1082, 0.716, 0.8535], ["Ho", 0.2709, 0.1301, 0.7412], ["Ho", 0.6678, 0.7138, 0.7959], ["O", 0.1453, 0.745, 0.3809], ["Ho", 0.8637, 0.2599, 0.8381], ["Ho", 0.0406, 0.7301, 0.5487], ["O", 0.698, 0.1881, 0.4023], ["O", 0.8883, 0.3222, 0.5491], ["Ho", 0.0666, 0.3641, 0.6047], ["O", 0.6395, 0.4672, 0.6364], ["Ho", 0.4027, 0.4043, 0.6241], ["O", 0.7183, 0.7824, 0.425], ["O", 0.2514, 0.786, 0.2708], ["O", 0.941, 0.7374, 0.464], ["Ho", 0.7367, 0.1088, 0.5691], ["O", 0.6529, 0.0958, 0.8484], ["O", 0.1379, 0.586, 0.5868], ["O", 0.8777, 0.6869, 0.3467], ["O", 0.9104, 0.6594, 0.2441], ["O", 0.9648, 0.9412, 0.2926], ["O", 0.4833, 0.4081, 0.8884], ["O", 0.5093, 0.0476, 0.3105], ["Ho", 0.7298, 0.1392, 0.3261], ["O", 0.0137, 0.2113, 0.8766], ["O", 0.1023, 0.934, 0.7841], ["O", 0.9486, 0.6324, 0.7273], ["O", 0.8193, 0.5997, 0.5574], ["O", 0.2193, 0.2838, 0.5692], ["O", 0.3013, 0.282, 0.3008], ["O", 0.4137, 0.6802, 0.8955], ["O", 0.9627, 0.2158, 0.3335], ["O", 0.893, 0.1585, 0.631], ["Ho", 0.2606, 0.6521, 0.8284], ["Ho", 0.1715, 0.9284, 0.4261], ["Ho", 0.9062, 0.9232, 0.4817], ["O", 0.5276, 0.7976, 0.7861], ["O", 0.3732, 0.175, 0.826], ["Ho", 0.2645, 0.2918, 0.8568], ["O", 0.6411, 0.0127, 0.6959], ["O", 0.6972, 0.5302, 0.8051], ["O", 0.8417, 0.8479, 0.6462], ["O", 0.3791, 0.0137, 0.7251], ["Ho", 0.7933, 0.2536, 0.6965], ["O", 0.8006, 0.0552, 0.4902], ["O", 0.5248, 0.9143, 0.5514], ["Ho", 0.8357, 0.0039, 0.6925], ["Ho", 0.121, 0.643, 0.6745], ["O", 0.6569, 0.2091, 0.6262], ["Ho", 0.9354, 0.5868, 0.4063], ["Ho", 0.4136, 0.0159, 0.5153], ["O", 0.6232, 0.1899, 0.5104], ["O", 0.3664, 0.5982, 0.4941], ["O", 0.6147, 0.6028, 0.3097], ["O", 0.0707, 0.9422, 0.5314], ["Ho", 0.1314, 0.3815, 0.7482], ["Ho", 0.9254, 0.5717, 0.8134], ["O", 0.0421, 0.4682, 0.4302], ["Ho", 0.8486, 0.2823, 0.4637], ["O", 0.8943, 0.4458, 0.3327], ["Ho", 0.2585, 0.6614, 0.437], ["Ho", 0.4354, 0.8395, 0.3322], ["Ho", 0.4173, 0.1714, 0.2944], ["O", 0.5882, 0.6166, 0.7185], ["O", 0.4478, 0.8506, 0.4207], ["Ho", 0.6887, 0.3766, 0.5662], ["Ho", 0.5808, 0.8894, 0.8774], ["O", 0.1202, 0.0448, 0.8866], ["Ho", 0.4213, 0.4582, 0.3516], ["O", 0.6696, 0.278, 0.7597], ["O", 0.233, 0.8034, 0.4974], ["O", 0.7633, 0.4392, 0.4591], ["Ho", 0.5657, 0.274, 0.4269], ["Ho", 0.7382, 0.4989, 0.2963], ["Ho", 0.6979, 0.6748, 0.6056], ["O", 0.2284, 0.3292, 0.406], ["Ho", 0.5317, 0.0066, 0.7743], ["Ho", 0.0775, 0.4287, 0.3472], ["O", 0.2547, 0.4458, 0.6696], ["O", 0.3872, 0.8876, 0.8413], ["O", 0.8447, 0.8726, 0.7565], ["O", 0.6212, 0.306, 0.2461], ["O", 0.5247, 0.4279, 0.5381], ["O", 0.2393, 0.6261, 0.7421], ["O", 0.6561, 0.9184, 0.3267], ["O", 0.0218, 0.4498, 0.8038], ["Ho", 0.3616, 0.6985, 0.5723], ["Ho", 0.0753, 0.8068, 0.3028], ["O", 0.3063, 0.5944, 0.355], ["Ho", 0.6061, 0.8579, 0.4717], ["O", 0.0925, 0.8074, 0.6323], ["O", 0.361, 0.1102, 0.4519], ["Ho", 0.76, 0.7994, 0.3398], ["Ho", 0.1171, 0.1479, 0.3483], ["Ho", 0.622, 0.4418, 0.7203], ["O", 0.1018, 0.0561, 0.6811], ["O", 0.1503, 0.2058, 0.7847], ["O", 0.3586, 0.7836, 0.6514], ["Ho", 0.9865, 0.8334, 0.7038], ["O", 0.5134, 0.456, 0.4312], ["O", 0.9971, 0.4153, 0.6789], ["Ho", 0.3392, 0.3883, 0.4848], ["O", 0.2826, 0.4676, 0.8189], ["O", 0.8018, 0.3964, 0.8697], ["O", 0.7045, 0.7691, 0.5278], ["O", 0.3568, 0.0705, 0.5901], ["O", 0.2204, 0.0103, 0.3382], ["Ho", 0.4576, 0.0061, 0.6494], ["Ho", 0.1646, 0.0626, 0.5991], ["O", 0.7597, 0.8793, 0.86], ["O", 0.4145, 0.308, 0.6984], ["Ho", 0.2243, 0.9344, 0.8495], ["Ho", 0.6982, 0.5997, 0.4785], ["O", 0.5547, 0.3331, 0.3449], ["Ho", 0.6001, 0.3231, 0.8439], ["Ho", 0.9675, 0.0187, 0.8182], ["O", 0.0303, 0.0014, 0.4131], ["O", 0.482, 0.6277, 0.6153], ["H", 0.2701, 0.7836, 0.2333], ["H", 0.9313, 0.6396, 0.2092], ["H", 0.9496, 0.9603, 0.2566], ["H", 0.637, 0.2909, 0.2096], ["H", 0.0809, 0.0305, 0.9217], ["H", 0.4125, 0.5957, 0.8919], ["H", 0.5326, 0.4855, 0.911], ["H", 0.9965, 0.1845, 0.9137]]}, "structure_after_r2scan": {"lattice_angstrom": [[11.424, 0.0, 0.0], [-5.712, 9.894, 0.0], [0.0, 0.0, 24.979]], "sites_fractional": [["W", 0.1507, 0.5815, 0.061], ["Se", 0.8173, 0.2471, 0.9935], ["Se", 0.8164, 0.248, 0.1281], ["W", 0.317, 0.9139, 0.062], ["Se", 0.9838, 0.581, 0.9934], ["Se", 0.9829, 0.5793, 0.1271], ["W", 0.1509, 0.0806, 0.062], ["Se", 0.8171, 0.7475, 0.9935], ["Se", 0.8163, 0.7467, 0.1285], ["W", 0.317, 0.4137, 0.0617], ["Se", 0.9825, 0.0794, 0.9962], ["Se", 0.9826, 0.0802, 0.1283], ["W", 0.4817, 0.7466, 0.0616], ["Se", 0.1508, 0.4145, 0.9943], ["Se", 0.1503, 0.4146, 0.1282], ["W", 0.4835, 0.2482, 0.0607], ["Se", 0.1509, 0.9131, 0.9951], ["Se", 0.1492, 0.9128, 0.1288], ["W", 0.6508, 0.5817, 0.0607], ["Se", 0.3154, 0.2469, 0.9945], ["Se", 0.318, 0.2477, 0.1286], ["W", 0.8156, 0.9119, 0.0615], ["Se", 0.4828, 0.5809, 0.9949], ["Se", 0.4841, 0.5807, 0.1284], ["W", 0.6505, 0.0817, 0.0611], ["Se", 0.3166, 0.7487, 0.9944], ["Se", 0.3161, 0.7469, 0.1288], ["W", 0.817, 0.4135, 0.0601], ["Se", 0.4828, 0.0803, 0.9941], ["Se", 0.4845, 0.0825, 0.1282], ["W", 0.9824, 0.7467, 0.0612], ["Se", 0.6508, 0.4145, 0.9935], ["Se", 0.6513, 0.4156, 0.1267], ["W", 0.9832, 0.2482, 0.0615], ["Se", 0.6488, 0.9131, 0.9948], ["Se", 0.6495, 0.9141, 0.128], ["Ho", 0.4346, 0.6772, 0.7026], ["O", 0.9049, 0.185, 0.7579], ["O", 0.1091, 0.7291, 0.8522], ["Ho", 0.285, 0.1476, 0.7386], ["Ho", 0.6903, 0.7346, 0.7916], ["O", 0.1521, 0.7667, 0.3872], ["Ho", 0.869, 0.2707, 0.8362], ["Ho", 0.0487, 0.7488, 0.5507], ["O", 0.7055, 0.211, 0.406], ["O", 0.9032, 0.3377, 0.5508], ["Ho", 0.0767, 0.3792, 0.6067], ["O", 0.6429, 0.4815, 0.6363], ["Ho", 0.414, 0.424, 0.6261], ["O", 0.7274, 0.7982, 0.4295], ["O", 0.2617, 0.8117, 0.2781], ["O", 0.946, 0.7545, 0.4676], ["Ho", 0.7475, 0.1291, 0.5698], ["O", 0.6585, 0.1056, 0.8447], ["O", 0.1502, 0.5984, 0.5901], ["O", 0.8851, 0.7038, 0.3515], ["O", 0.9261, 0.6763, 0.2486], ["O", 0.9727, 0.9593, 0.2995], ["O", 0.4874, 0.4115, 0.8879], ["O", 0.5237, 0.0694, 0.3143], ["Ho", 0.7394, 0.1509, 0.3333], ["O", 0.0192, 0.2217, 0.8745], ["O", 0.115, 0.9531, 0.78], ["O", 0.9613, 0.6523, 0.7273], ["O", 0.8275, 0.6166, 0.5606], ["O", 0.2345, 0.3062, 0.5707], ["O", 0.3103, 0.3, 0.3067], ["O", 0.426, 0.6904, 0.8906], ["O", 0.9727, 0.2362, 0.3406], ["O", 0.9011, 0.1756, 0.6331], ["Ho", 0.2561, 0.6596, 0.8291], ["Ho", 0.1771, 0.9496, 0.4321], ["Ho", 0.9108, 0.9388, 0.4855], ["O", 0.552, 0.8192, 0.7831], ["O", 0.3815, 0.1836, 0.8241], ["Ho", 0.2723, 0.2993, 0.8548], ["O", 0.6498, 0.0296, 0.695], ["O", 0.7049, 0.5454, 0.8047], ["O", 0.8549, 0.8671, 0.6456], ["O", 0.3943, 0.0365, 0.7218], ["Ho", 0.8051, 0.2685, 0.696], ["O", 0.8025, 0.0654, 0.4928], ["O", 0.5352, 0.9322, 0.5557], ["Ho", 0.8362, 0.0156, 0.6915], ["Ho", 0.1318, 0.6573, 0.6759], ["O", 0.6687, 0.2283, 0.6273], ["Ho", 0.9448, 0.6059, 0.4107], ["Ho", 0.4288, 0.0278, 0.5132], ["O", 0.6366, 0.2084, 0.5127], ["O", 0.3865, 0.6285, 0.4957], ["O", 0.6262, 0.6211, 0.3149], ["O", 0.0832, 0.9599, 0.5312], ["Ho", 0.1409, 0.3966, 0.749], ["Ho", 0.93, 0.5824, 0.8114], ["O", 0.0514, 0.489, 0.434], ["Ho", 0.8571, 0.3036, 0.4665], ["O", 0.9074, 0.4696, 0.3374], ["Ho", 0.2665, 0.6831, 0.4412], ["Ho", 0.4437, 0.8621, 0.3392], ["Ho", 0.4274, 0.191, 0.3026], ["O", 0.6049, 0.6369, 0.7157], ["O", 0.4553, 0.8755, 0.4271], ["Ho", 0.6944, 0.3938, 0.5676], ["Ho", 0.5893, 0.8958, 0.8683], ["O", 0.1329, 0.0591, 0.8831], ["Ho", 0.4322, 0.4763, 0.3559], ["O", 0.6866, 0.3008, 0.7592], ["O", 0.2414, 0.8178, 0.5022], ["O", 0.774, 0.4573, 0.4639], ["Ho", 0.5754, 0.2958, 0.4318], ["Ho", 0.7482, 0.5179, 0.3019], ["Ho", 0.7067, 0.6908, 0.6082], ["O", 0.2411, 0.3513, 0.4102], ["Ho", 0.5374, 0.0186, 0.7714], ["Ho", 0.087, 0.4494, 0.3528], ["O", 0.2676, 0.463, 0.6728], ["O", 0.3898, 0.8925, 0.8348], ["O", 0.8618, 0.8926, 0.7534], ["O", 0.6169, 0.3296, 0.2493], ["O", 0.5338, 0.4436, 0.5392], ["O", 0.2494, 0.639, 0.7441], ["O", 0.6613, 0.9329, 0.3346], ["O", 0.0289, 0.4638, 0.8043], ["Ho", 0.3697, 0.7168, 0.575], ["Ho", 0.0842, 0.8269, 0.3104], ["O", 0.3142, 0.6179, 0.3607], ["Ho", 0.6104, 0.8656, 0.4766], ["O", 0.105, 0.8182, 0.6326], ["O", 0.3728, 0.1263, 0.4538], ["Ho", 0.7686, 0.8157, 0.3455], ["Ho", 0.1272, 0.1694, 0.3546], ["Ho", 0.634, 0.4588, 0.7193], ["O", 0.1276, 0.0741, 0.6767], ["O", 0.1637, 0.2227, 0.782], ["O", 0.3694, 0.7982, 0.6544], ["Ho", 0.0035, 0.8552, 0.7004], ["O", 0.5251, 0.4773, 0.4344], ["O", 0.0093, 0.4303, 0.6809], ["Ho", 0.3548, 0.4181, 0.4879], ["O", 0.2851, 0.4776, 0.8219], ["O", 0.8065, 0.4055, 0.8686], ["O", 0.7116, 0.7825, 0.5314], ["O", 0.3714, 0.0849, 0.5873], ["O", 0.2284, 0.03, 0.3446], ["Ho", 0.4702, 0.0215, 0.6469], ["Ho", 0.1876, 0.0897, 0.5951], ["O", 0.7755, 0.8957, 0.8566], ["O", 0.4281, 0.3317, 0.7011], ["Ho", 0.2323, 0.9473, 0.8441], ["Ho", 0.7099, 0.6185, 0.482], ["O", 0.5643, 0.3551, 0.3503], ["Ho", 0.6086, 0.3366, 0.84], ["Ho", 0.9814, 0.038, 0.8139], ["O", 0.0364, 0.0199, 0.4178], ["O", 0.489, 0.6426, 0.6161], ["H", 0.2705, 0.7901, 0.2416], ["H", 0.9532, 0.6502, 0.2164], ["H", 0.9566, 0.9786, 0.2636], ["H", 0.6373, 0.3036, 0.2156], ["H", 0.0856, 0.0392, 0.9167], ["H", 0.4107, 0.6027, 0.8787], ["H", 0.5381, 0.5054, 0.8978], ["H", 0.9948, 0.1809, 0.9095]]}, "definitions": "The barrier for holes is the channel's valence edge less the insulator's, and that for electrons is the insulator's conduction edge less the channel's. By our own rule, the glass's valence edge passes over one filled level for every 20 anions, which in oxides usually puts it 0.2 to 0.7 eV under the highest, and with nitrogen can put it further. Its conduction edge passes over up to as many empty levels that are spread over fewer than ten atoms.", "run_times": ["r²SCAN and HSE06 on the channel in our DFT code, 2 runs (3 to 12 atoms): 24 to 45 s each on 16 vCPUs (AMD EPYC, Intel Xeon).", "melt, quench and vibrations of the glass with PET-MAD, 6 runs (95 atoms): 888 to 1,069 s each on 4 vCPUs (Intel Xeon).", "r²SCAN relaxation of the glass in our DFT code, 6 runs (95 atoms): 86 to 418 s each on 16 vCPUs (AMD EPYC).", "levels of the glass in our DFT code, once with HSE06 and twice with dielectric-dependent PBE0, 6 runs (95 atoms): 182 to 625 s each on 16 vCPUs (AMD EPYC, Intel Xeon).", "melt and quench of the film with PET-MAD, 16 runs (127 atoms): 2,087 to 2,541 s each on 4 vCPUs (AMD EPYC).", "relaxation of the sheet on the film with PET-MAD and D3, 16 runs (163 atoms): 475 to 734 s each on 4 vCPUs (AMD EPYC).", "r²SCAN+rVV10 relaxation of the stack in our DFT code, 16 runs (163 atoms): 100 to 213 s each on 16 vCPUs (AMD EPYC, Intel Xeon)."]}